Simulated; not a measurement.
{"material": "amorphous SiO₂/largely crystalline HfO₂ with an oxide layer of 75% Mg and 25% Sr", "family": "dipole layers between amorphous silica and largely crystalline hafnia", "design": {"dopant": "Sr", "codopant": "Mg", "share": 75}, "added_cations_1e14_per_cm2": {"Mg": 5.44, "Sr": 1.81}, "method": "Learned potentials made this structure. NEP89 quenched the two films, and PET-MAD relaxed them, and then, with every mass set to 25 u, melted the middle of the stack at 5000 K, held it at 3200 K for 4.5 ps, cooled it to 1400 K in 9 ps and then to 100 K, and relaxed it. r²SCAN at 500 eV (PAW, Γ point, dipole correction) then relaxed it for up to 12 steps, towards 0.12 eV/Å. Atoms tagged 0 stayed where the potentials put them, and those tagged 2 moved as one body. The undoped stacks' and crystalline oxides' values were calculated beforehand in the DFT code, with the same PAW files. A threshold shift is the vacuum step of a blank, which is the same stack with a layer of HfO₂, less this stack's.", "check_against_measurements": "This method missed its check: for six elements, differences between mean shifts were 0.32 V off, where 0.25 was allowed and predicting no change gives 0.44. That supports a large change's direction, and not its size. The other quantities are unchecked. Measured with Sr alone, in other stacks: the most negative of five caps of unknown dose (Kirsch et al., Applied Physics Letters, 2008), whose shifts were 0.25 to 0.6 V in size (Sivasubramani et al., VLSI Symposium 2007).", "limits": "There is no silicon channel, gate metal or fixed charge, and the layer was put at the interface by hand. The potentials have no explicit long-range electrostatics. PET-MAD's energies favour large dipoles more than r²SCAN's do, so it probably exaggerates differences between layers. The slab's free faces can set its gap. The melt's height is fixed by an assumed volume for each oxide, which the added thickness mostly repeats.", "note": "This is one small glass. Its step scatters from glass to glass by 0.6 to 1.2 V, depending on the layer, so only the mean of many is a prediction. A state's shares are as the DFT code divides it among the atoms, and another division would give other shares.", "zero_of_the_shifts": "The blank only adds HfO₂ to HfO₂, which should shift nothing, yet its vacuum step lies 0.26 ± 0.05 V from that of the stack with no layer, for an unknown cause. So the zero of these shifts is unsure by about that much, and those from the blank were mostly more negative than the measured ones.", "threshold_shift_of_all_cells_V": {"mean": -0.595, "standard_error": 0.08, "cells": 128, "mean_from_the_stack_with_no_layer": -0.33}, "r2SCAN": {"vacuum_step_hafnia_less_silica_eV": -2.291, "slab_gap_eV": 3.164, "highest_filled_state_shares": {"Si": 0.04, "O": 0.94, "Hf": 0.0, "Mg": 0.01, "Sr": 0.0}, "lowest_empty_state_shares": {"Si": 0.0, "O": 0.4, "Hf": 0.6, "Mg": 0.0, "Sr": 0.0}, "threshold_shift_V": 0.27, "largest_force_left_eV_per_angstrom": 0.535, "dopants": {"Mg": {"effective_coordination_number": 4.27, "oxygen_bond_angstrom": 1.996, "share_of_its_oxygens_on_Si": 0.5, "share_of_its_oxygens_on_Hf": 0.59}, "Sr": {"effective_coordination_number": 6.44, "oxygen_bond_angstrom": 2.559, "share_of_its_oxygens_on_Si": 0.47, "share_of_its_oxygens_on_Hf": 0.53}}, "Si_O_Si_bridges": 41, "oxygens_on_one_Si": 14, "O_O_bonds": 0}, "structure_from_the_learned_potentials": {"cell_angstrom": [10.5, 10.5, 28.0], "elements": "Si O O Si O O Si O O O O O O O O O O O Si Si O Si O O O O Si Si O O Si O O Si Si O Si O Si Si O O O O Si Si O O O O O O O Si Si O O O Si Si Si O O Si O O O Si O O O Si O Hf Hf O Hf O O O Hf O O Hf O O O O O O Hf Hf Hf O O O O Hf O Hf Hf O O Hf Hf O O Hf O Hf Hf O Hf O Hf O Hf O O O O O Hf O O Hf O O O Hf O O O O O O O O O O O Hf O Hf O O Mg Sr Mg Mg Mg O O Mg O O Sr O Mg O", "tags": "1101100101110010011011110110010001000101000001111001001000110110100010101112221221122122211212112222111212211222211211112211221211212112212211121111111111111111", "positions_angstrom": [[5.239, 9.551, 10.944], [3.27, 6.692, 9.669], [6.627, 9.704, 5.28], [8.029, 3.622, 14.266], [7.937, 7.911, 13.198], [6.718, 4.893, 7.474], [4.509, 2.993, 8.188], [5.895, 2.9, 9.012], [7.6, 8.615, 7.572], [0.061, 0.83, 12.336], [7.427, 4.652, 10.101], [6.73, 9.542, 10.136], [5.556, 5.339, 5.137], [1.045, 4.351, 5.798], [4.164, 9.826, 9.754], [8.348, 3.036, 8.138], [1.243, 9.675, 5.411], [9.732, 5.219, 9.095], [1.884, 6.395, 10.5], [0.204, 8.68, 6.188], [5.072, 8.232, 11.747], [3.906, 0.925, 12.918], [2.636, 0.078, 12.418], [0.735, 7.437, 9.985], [4.457, 6.346, 7.257], [8.499, 2.583, 13.157], [7.189, 8.519, 14.588], [7.862, 9.688, 6.357], [9.864, 2.401, 6.101], [2.234, 6.473, 12.083], [4.021, 10.445, 8.297], [7.293, 3.114, 5.689], [2.915, 6.08, 5.164], [0.306, 3.971, 9.454], [3.371, 5.82, 8.32], [4.822, 3.277, 6.608], [7.117, 3.914, 8.718], [6.558, 3.256, 14.863], [1.555, 5.878, 6.054], [8.6, 5.777, 10.117], [3.652, 4.265, 8.737], [3.831, 10.454, 5.177], [1.917, 5.953, 7.635], [3.85, 1.557, 8.386], [6.113, 4.17, 6.136], [1.121, 10.213, 11.942], [7.827, 7.098, 9.605], [9.096, 6.04, 11.64], [5.196, 0.38, 11.982], [1.891, 1.73, 6.03], [5.171, 9.845, 7.315], [1.479, 4.865, 10.191], [8.015, 0.734, 6.846], [0.844, 2.901, 6.534], [8.69, 6.456, 13.152], [9.223, 9.119, 5.679], [2.683, 10.059, 7.462], [0.941, 3.118, 8.148], [0.287, 8.897, 9.428], [7.78, 8.647, 9.216], [2.395, 0.167, 5.975], [0.607, 8.854, 12.668], [3.041, 8.259, 14.338], [8.362, 2.306, 6.667], [1.136, 9.969, 10.29], [4.749, 7.971, 5.258], [0.517, 7.113, 5.796], [4.431, 6.442, 5.643], [9.204, 9.266, 9.758], [0.293, 8.938, 7.795], [10.166, 3.003, 10.499], [5.069, 9.499, 5.716], [10.007, 6.508, 14.083], [6.271, 2.073, 18.732], [1.038, 2.205, 18.682], [3.736, 9.053, 21.043], [4.854, 7.305, 21.332], [6.219, 0.302, 22.805], [10.14, 1.905, 17.284], [3.735, 5.558, 21.044], [4.852, 0.304, 21.33], [10.271, 7.302, 19.198], [9.079, 3.856, 15.476], [7.517, 9.047, 22.433], [3.736, 2.056, 21.042], [2.153, 4.012, 18.304], [8.987, 5.551, 21.044], [6.263, 2.048, 20.846], [8.662, 0.298, 22.855], [4.995, 5.137, 16.92], [9.325, 0.071, 17.61], [2.269, 9.052, 22.437], [0.948, 5.572, 18.729], [3.412, 3.806, 22.856], [4.4, 5.457, 13.747], [7.535, 0.799, 17.938], [8.661, 3.796, 22.854], [4.851, 3.806, 21.33], [8.666, 7.3, 22.861], [7.514, 2.047, 22.431], [3.861, 0.29, 16.57], [7.391, 3.708, 18.437], [8.162, 8.902, 18.389], [2.266, 2.054, 22.432], [9.088, 7.377, 17.293], [0.97, 3.804, 22.806], [8.988, 9.047, 21.043], [1.335, 8.78, 18.701], [4.266, 0.633, 14.557], [10.106, 7.299, 21.335], [10.102, 3.799, 21.331], [1.017, 9.043, 20.853], [7.517, 5.548, 22.433], [1.951, 5.836, 15.043], [6.194, 9.138, 18.65], [3.418, 7.306, 22.863], [3.785, 3.476, 17.231], [5.337, 7.327, 19.088], [8.308, 8.319, 15.755], [5.176, 1.904, 16.972], [6.265, 9.046, 20.849], [6.224, 7.3, 22.806], [2.889, 4.143, 13.746], [4.908, 3.701, 19.174], [6.22, 3.802, 22.804], [2.266, 5.554, 22.436], [5.168, 0.302, 19.265], [1.013, 2.048, 20.848], [2.713, 1.609, 17.756], [1.473, 7.342, 13.685], [6.264, 5.549, 20.848], [2.276, 7.034, 18.476], [1.014, 5.548, 20.85], [10.266, 5.635, 17.107], [2.662, 9.484, 17.45], [3.412, 0.305, 22.855], [8.986, 2.047, 21.04], [7.556, 6.218, 17.59], [0.975, 7.299, 22.811], [0.971, 0.304, 22.806], [0.092, 0.238, 19.178], [6.133, 5.405, 18.611], [5.298, 9.47, 16.903], [10.102, 0.298, 21.331], [3.1, 3.245, 15.483], [3.695, 2.511, 12.818], [10.346, 2.745, 12.361], [8.3, 0.118, 12.195], [6.15, 1.331, 14.905], [9.065, 3.843, 17.422], [5.934, 5.298, 14.876], [10.275, 3.808, 19.205], [5.933, 7.497, 14.806], [4.515, 7.361, 13.291], [0.033, 8.981, 17.156], [7.044, 10.131, 14.365], [3.716, 7.282, 16.378], [0.939, 3.873, 13.489], [0.217, 4.898, 15.05], [7.708, 5.242, 13.75]]}, "structure_after_r2SCAN": {"cell_angstrom": [10.5, 10.5, 28.0], "elements": "Si O O Si O O Si O O O O O O O O O O O Si Si O Si O O O O Si Si O O Si O O Si Si O Si O Si Si O O O O Si Si O O O O O O O Si Si O O O Si Si Si O O Si O O O Si O O O Si O Hf Hf O Hf O O O Hf O O Hf O O O O O O Hf Hf Hf O O O O Hf O Hf Hf O O Hf Hf O O Hf O Hf Hf O Hf O Hf O Hf O O O O O Hf O O Hf O O O Hf O O O O O O O O O O O Hf O Hf O O Mg Sr Mg Mg Mg O O Mg O O Sr O Mg O", "tags": "1101100101110010011011110110010001000101000001111001001000110110100010101112221221122122211212112222111212211222211211112211221211212112212211121111111111111111", "positions_angstrom": [[5.251, 9.522, 10.83], [3.265, 6.666, 9.699], [6.627, 9.704, 5.28], [8.063, 3.416, 13.83], [8.153, 7.812, 12.951], [6.718, 4.893, 7.474], [4.509, 2.993, 8.188], [5.89, 2.914, 9.028], [7.6, 8.615, 7.572], [0.029, 0.754, 12.337], [7.486, 4.64, 10.095], [6.72, 9.464, 10.034], [5.556, 5.339, 5.137], [1.045, 4.351, 5.798], [4.115, 9.716, 9.7], [8.348, 3.036, 8.138], [1.243, 9.675, 5.411], [9.795, 5.205, 9.018], [1.887, 6.401, 10.552], [0.204, 8.68, 6.188], [5.07, 8.293, 11.76], [3.984, 0.987, 12.589], [2.665, 0.196, 12.145], [0.745, 7.446, 10.021], [4.457, 6.346, 7.257], [8.396, 2.593, 12.516], [7.361, 8.47, 14.266], [7.862, 9.688, 6.357], [9.864, 2.401, 6.101], [2.248, 6.517, 12.159], [4.021, 10.445, 8.297], [7.293, 3.114, 5.689], [2.915, 6.08, 5.164], [0.347, 3.966, 9.431], [3.371, 5.82, 8.32], [4.822, 3.277, 6.608], [7.117, 3.914, 8.718], [6.647, 3.046, 14.52], [1.555, 5.878, 6.054], [8.696, 5.721, 10.079], [3.652, 4.265, 8.737], [3.831, 10.454, 5.177], [1.917, 5.953, 7.635], [3.85, 1.557, 8.386], [6.113, 4.17, 6.136], [1.142, 10.224, 11.869], [7.915, 7.052, 9.615], [9.324, 5.909, 11.572], [5.28, 0.46, 11.672], [1.891, 1.73, 6.03], [5.171, 9.845, 7.315], [1.475, 4.867, 10.25], [8.015, 0.734, 6.846], [0.844, 2.901, 6.534], [8.808, 6.331, 13.036], [9.223, 9.119, 5.679], [2.683, 10.059, 7.462], [0.941, 3.118, 8.148], [0.284, 8.88, 9.409], [7.805, 8.58, 9.182], [2.395, 0.167, 5.975], [0.83, 8.852, 12.686], [3.16, 8.375, 14.562], [8.362, 2.306, 6.667], [1.097, 9.992, 10.233], [4.749, 7.971, 5.258], [0.517, 7.113, 5.796], [4.431, 6.442, 5.643], [9.198, 9.251, 9.737], [0.293, 8.938, 7.795], [10.168, 2.911, 10.357], [5.069, 9.499, 5.716], [9.997, 6.389, 14.177], [6.394, 1.311, 18.186], [1.092, 1.356, 18.074], [3.865, 8.267, 20.492], [4.982, 6.519, 20.78], [6.347, -0.484, 22.253], [10.147, 1.11, 16.694], [3.864, 4.772, 20.492], [4.98, -0.482, 20.778], [10.326, 6.481, 18.631], [9.281, 3.331, 14.892], [7.646, 8.261, 21.881], [3.865, 1.27, 20.49], [2.305, 3.169, 17.966], [9.115, 4.765, 20.492], [6.392, 1.262, 20.294], [8.79, -0.488, 22.303], [5.074, 4.47, 16.539], [9.356, -0.777, 16.906], [2.397, 8.266, 21.885], [1.086, 4.771, 18.218], [3.541, 3.019, 22.304], [4.495, 5.466, 13.792], [7.644, -0.092, 17.557], [8.79, 3.01, 22.302], [4.98, 3.02, 20.778], [8.795, 6.513, 22.309], [7.642, 1.261, 21.879], [3.822, -0.586, 15.886], [7.546, 2.954, 17.803], [8.358, 8.024, 17.925], [2.394, 1.268, 21.88], [9.23, 6.658, 16.657], [1.098, 3.018, 22.254], [9.117, 8.261, 20.492], [1.405, 8.018, 18.208], [4.324, 0.513, 14.134], [10.234, 6.513, 20.784], [10.23, 3.013, 20.779], [1.146, 8.256, 20.301], [7.645, 4.762, 21.881], [1.999, 5.743, 14.865], [6.387, 8.461, 18.126], [3.546, 6.52, 22.311], [3.862, 2.735, 16.744], [5.543, 6.59, 18.521], [8.497, 8.43, 15.474], [5.272, 1.205, 16.472], [6.393, 8.259, 20.297], [6.353, 6.513, 22.254], [3.007, 4.152, 13.409], [5.085, 2.957, 18.644], [6.348, 3.016, 22.252], [2.394, 4.768, 21.884], [5.306, -0.422, 18.766], [1.142, 1.262, 20.296], [2.672, 0.901, 16.877], [1.521, 7.382, 13.835], [6.393, 4.763, 20.296], [2.375, 6.252, 18.07], [1.143, 4.762, 20.298], [10.363, 4.873, 16.641], [2.857, 8.817, 17.289], [3.541, -0.481, 22.303], [9.114, 1.26, 20.488], [7.58, 5.565, 16.714], [1.103, 6.512, 22.26], [1.099, -0.482, 22.254], [0.183, -0.566, 18.576], [6.353, 4.662, 18.032], [5.371, 8.828, 16.468], [10.231, -0.488, 20.779], [3.04, 3.16, 15.1], [3.852, 2.581, 12.486], [10.403, 2.663, 12.183], [8.225, 0.343, 11.743], [6.142, 1.148, 14.626], [9.24, 3.03, 16.818], [6.149, 5.1, 14.753], [10.379, 2.978, 18.64], [6.211, 7.357, 14.514], [4.671, 7.323, 13.266], [0.274, 8.151, 16.526], [7.117, 10.049, 13.988], [3.908, 6.612, 16.246], [1.084, 3.85, 13.101], [0.356, 4.575, 14.718], [7.82, 5.106, 13.556]]}, "run_times": ["melt and quench of 2 cells with the learned potential PET-MAD, 64 runs (160 atoms): 2,382 to 5,599 s each on 4 vCPUs (AMD EPYC, Intel Xeon).", "r²SCAN relaxation, 128 runs (160 atoms): 110 to 929 s each on 16 vCPUs (AMD EPYC, Intel Xeon).", "HSE06 single point, 4 runs (160 atoms): 426 to 671 s each on 16 vCPUs (AMD EPYC)."]}